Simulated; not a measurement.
{"formula": "CmVS3", "space_group": "Pnma", "property": "band gap", "method": {"name": "HSE06, without phonons or spin–orbit coupling, but for the values that name the coupling", "program": "dft", "known_error": "We have no test on such magnets, and in our tests on four magnetic dioxides of actinides HSE06 missed the measured gap by 0.3 eV on average."}, "notes": ["HSE06 can open a false gap in a magnetic chalcogenide, pnictide or intermetallic compound of V, Cr, Fe, Co or Ni that is really a metal, or make a real gap far too wide: in one of our tests three times the measured one.", "That is with the moments along c, and is only an estimate, since a magnet's band edges may be other states in the two methods.", "The remaining notes are on the crystal's structure and ground state.", "Nearly all the compounds of Cm from which the hull is built are copies of like elements' compounds, so a missing competing phase is likelier than usual.", "r²SCAN can choose the wrong magnetic order, or give one to a crystal that really has none."], "caution": "Some of these results are doubtful; see the notes after them.", "structure": {"cell": {"a": 7.7, "b": 3.759, "c": 13.029}, "sites": [["Cm", "4c", 0.0816, 0.25, 0.1688], ["V", "4c", 0.3582, 0.25, 0.9547], ["S", "4c", 0.1997, 0.25, 0.7907], ["S", "4c", 0.3357, 0.25, 0.5071], ["S", "4c", 0.4774, 0.25, 0.1154]], "relaxed_in": "r²SCAN", "starting_structure": "a guess, made by putting other elements into another crystal's structure, with its cell estimated from like compounds, by learned potentials and a fit to DFT's volumes"}, "values": {"band_gap_eV": 0.86, "gap_type": "direct", "valence_top_at": "Γ", "conduction_bottom_at": "Γ", "least_direct_gap_eV": 0.86, "band_gap_with_spin_orbit_eV": 0.84}, "ground_state": {"method": "r²SCAN", "program": "dft", "energy_above_hull_meV_per_atom": 17, "band_gap_eV": 0.3, "band_gap_with_spin_orbit_eV": 0.28, "magnetic_order": "ferrimagnetic"}, "notes_on_the_results": {"notes": ["Both edges belong to the majority spin.", "HSE06's state is the lower of two that were found with the d or f orbitals filled differently, by 11 meV per atom.", "The gap with spin–orbit coupling is HSE06's, less the 0.02 eV that the coupling takes from the gap in r²SCAN on this structure.", "The coupling changes the ground state's gap by at most a third, and on average narrows its direct gaps by under a third of the least one, so the bands are taken not to be inverted by it."]}, "run_times": {"this_property": ["HSE06 single point with band energies, 2 runs (20 atoms, 24 k-points, bands at 7 k-points, spin-polarised): 12 to 13 min each on 16 vCPUs (Intel Xeon).", "PBEsol+U single point, 4 runs (20 atoms, 8 k-points, spin-polarised): 30 to 36 s each on 4 vCPUs (Intel Xeon), summing to 2.1 min.", "PBEsol+U search for the lowest filling of the orbitals (20 atoms, 8 k-points, spin-polarised, light settings): 7.5 min on 4 vCPUs (Intel Xeon).", "Together these used 7.4 vCPU-hours."]}}